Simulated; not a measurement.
{"material": "amorphous SiO₂/largely crystalline HfO₂ with an oxide layer of 75% La and 25% Mg", "family": "dipole layers between amorphous silica and largely crystalline hafnia", "design": {"dopant": "La", "codopant": "Mg", "share": 25}, "added_cations_1e14_per_cm2": {"La": 5.44, "Mg": 1.81}, "method": "Learned potentials made this structure. NEP89 quenched the two films, and PET-MAD relaxed them, and then, with every mass set to 25 u, melted the middle of the stack at 5000 K, held it at 3200 K for 4.5 ps, cooled it to 1400 K in 9 ps and then to 100 K, and relaxed it. r²SCAN at 500 eV (PAW, Γ point, dipole correction) then relaxed it for up to 12 steps, towards 0.12 eV/Å. Atoms tagged 0 stayed where the potentials put them, and those tagged 2 moved as one body. The undoped stacks' and crystalline oxides' values were calculated beforehand in the DFT code, with the same PAW files. A threshold shift is the vacuum step of a blank, which is the same stack with a layer of HfO₂, less this stack's.", "check_against_measurements": "This method missed its check: for six elements, differences between mean shifts were 0.32 V off, where 0.25 was allowed and predicting no change gives 0.44. That supports a large change's direction, and not its size. The other quantities are unchecked.", "limits": "There is no silicon channel, gate metal or fixed charge, and the layer was put at the interface by hand. The potentials have no explicit long-range electrostatics. PET-MAD's energies favour large dipoles more than r²SCAN's do, so it probably exaggerates differences between layers. The slab's free faces can set its gap. The melt's height is fixed by an assumed volume for each oxide, which the added thickness mostly repeats.", "note": "This is one small glass. Its step scatters from glass to glass by 0.6 to 1.2 V, depending on the layer, so only the mean of many is a prediction. A state's shares are as the DFT code divides it among the atoms, and another division would give other shares.", "zero_of_the_shifts": "The blank only adds HfO₂ to HfO₂, which should shift nothing, yet its vacuum step lies 0.26 ± 0.05 V from that of the stack with no layer, for an unknown cause. So the zero of these shifts is unsure by about that much, and those from the blank were mostly more negative than the measured ones.", "threshold_shift_of_all_cells_V": {"mean": -0.544, "standard_error": 0.069, "cells": 126, "mean_from_the_stack_with_no_layer": -0.279}, "r2SCAN": {"vacuum_step_hafnia_less_silica_eV": -0.468, "slab_gap_eV": 3.913, "highest_filled_state_shares": {"Si": 0.02, "O": 0.93, "Hf": 0.01, "La": 0.03, "Mg": 0.0}, "lowest_empty_state_shares": {"Si": 0.07, "O": 0.45, "Hf": 0.02, "La": 0.44, "Mg": 0.01}, "threshold_shift_V": -1.137, "largest_force_left_eV_per_angstrom": 0.062, "dopants": {"La": {"effective_coordination_number": 5.59, "oxygen_bond_angstrom": 2.415, "share_of_its_oxygens_on_Si": 0.44, "share_of_its_oxygens_on_Hf": 0.63}, "Mg": {"effective_coordination_number": 4.8, "oxygen_bond_angstrom": 2.079, "share_of_its_oxygens_on_Si": 0.44, "share_of_its_oxygens_on_Hf": 0.56}}, "Si_O_Si_bridges": 41, "oxygens_on_one_Si": 14, "O_O_bonds": 0}, "structure_from_the_learned_potentials": {"cell_angstrom": [10.5, 10.5, 29.0], "elements": "Si Si O O Si O O Si O Si Si Si O O O O Si Si O O O O Si O O O O O Si O Si O O O O O Si O Si O Si O O O O O O O O O Si O Si Si Si Si O Si O O O O O Si Si O O O O O O Si O Hf O Hf O O O O O O O O O Hf O Hf Hf O O O O O O Hf Hf O Hf Hf O O O O O O Hf Hf O Hf Hf Hf O O Hf O Hf O O Hf O Hf O O Hf Hf O Hf O O O O O O Hf O O O O Hf O Hf O O La O O O O O Mg Mg O La La La O La O O O La O", "tags": "0110000100011010001011010101101001010110101110000001011100011110110101012221211111212112122112121111211222211121222122222222121122211122112211111111111111111111111", "positions_angstrom": [[4.136, 7.156, 6.312], [6.296, 8.265, 12.323], [7.66, 3.099, 11.153], [8.192, 3.64, 8.63], [0.783, 10.255, 5.964], [3.46, 0.611, 8.996], [5.888, 6.121, 8.53], [3.885, 8.317, 12.54], [10.328, 5.417, 7.909], [1.398, 2.364, 6.457], [1.23, 7.497, 5.883], [10.16, 8.864, 16.534], [9.611, 7.631, 12.054], [1.045, 3.868, 6.033], [2.683, 2.748, 10.051], [9.166, 0.664, 8.829], [3.33, 0.616, 7.388], [4.938, 7.411, 8.927], [5.106, 7.284, 13.065], [4.761, 0.127, 6.849], [0.895, 0.439, 13.471], [0.594, 10.215, 16.42], [5.347, 4.935, 7.508], [2.981, 0.759, 11.798], [4.253, 4.158, 8.417], [5.545, 0.243, 16.238], [7.31, 9.97, 7.065], [1.403, 6.595, 9.833], [2.744, 6.548, 10.707], [4.71, 5.647, 6.193], [8.684, 3.81, 10.156], [0.608, 2.029, 7.838], [0.932, 1.259, 5.328], [1.002, 0.742, 10.103], [3.703, 7.352, 7.871], [3.233, 5.032, 10.856], [5.804, 9.42, 7.133], [5.118, 3.256, 10.892], [8.774, 6.97, 10.855], [8.168, 1.87, 6.683], [10.426, 1.612, 9.245], [9.794, 10.191, 6.56], [6.315, 4.135, 13.259], [6.384, 1.717, 12.921], [3.144, 9.352, 13.572], [0.265, 6.257, 5.44], [1.03, 7.616, 7.512], [5.348, 8.243, 6.065], [2.071, 10.156, 6.982], [5.714, 8.797, 8.637], [7.937, 3.423, 7.057], [10.047, 2.904, 10.159], [8.584, 0.428, 7.307], [2.575, 1.157, 10.271], [3.886, 3.815, 10.001], [2.263, 4.823, 16.302], [6.418, 3.913, 6.88], [10.377, 4.962, 6.346], [2.784, 7.264, 5.455], [4.146, 7.28, 10.286], [2.14, 5.388, 17.933], [8.843, 5.337, 10.697], [4.8, 0.238, 20.189], [0.256, 6.779, 8.677], [2.53, 0.422, 13.358], [7.201, 7.51, 11.161], [2.973, 2.084, 6.759], [9.451, 7.441, 9.407], [0.846, 8.879, 5.113], [2.596, 7.413, 12.081], [8.918, 4.305, 6.102], [6.286, 3.062, 12.019], [3.683, 0.177, 23.823], [10.303, 7.175, 22.36], [6.169, 1.926, 22.06], [8.597, 5.382, 19.748], [6.167, 5.425, 22.067], [3.41, 3.734, 16.06], [7.468, 0.158, 20.013], [1.98, 1.852, 18.152], [7.564, 5.068, 17.96], [0.805, 3.978, 16.38], [0.918, 8.924, 22.067], [7.027, 6.294, 15.65], [0.916, 5.426, 22.073], [7.221, 2.574, 14.608], [7.274, 1.871, 18.16], [2.39, 1.926, 23.452], [3.427, 1.924, 19.751], [8.932, 3.674, 23.828], [8.893, 1.931, 21.864], [4.829, 5.202, 18.115], [10.098, 5.412, 18.339], [3.646, 1.932, 21.868], [7.325, 9.244, 17.881], [10.303, 3.675, 22.357], [0.85, 0.2, 18.619], [7.586, 7.158, 19.736], [8.596, 1.899, 19.729], [6.008, 0.231, 18.399], [6.168, 8.924, 22.064], [10.026, 0.177, 20.164], [1.962, 8.903, 18.263], [3.644, 8.923, 21.871], [3.681, 3.675, 23.826], [8.89, 5.424, 21.872], [2.389, 5.424, 23.456], [3.428, 8.863, 19.81], [7.171, 9.051, 13.409], [6.132, 3.6, 18.373], [2.389, 8.924, 23.455], [8.503, 8.942, 19.736], [8.932, 0.178, 23.818], [8.93, 7.175, 23.83], [7.638, 8.924, 23.452], [10.082, 7.25, 20.193], [10.306, 0.176, 22.351], [6.491, 3.674, 23.878], [3.64, 5.424, 21.87], [7.64, 1.926, 23.448], [3.68, 7.174, 23.825], [5.056, 0.176, 22.354], [6.493, 0.177, 23.878], [1.24, 3.674, 23.884], [0.829, 7.108, 18.596], [7.638, 5.424, 23.455], [4.738, 7.643, 15.913], [0.795, 3.605, 18.559], [1.243, 0.176, 23.878], [1.24, 7.177, 23.887], [6.49, 7.176, 23.88], [2.281, 0.174, 20.038], [4.759, 7.162, 20.179], [9.887, 8.947, 18.185], [5.052, 3.675, 22.352], [8.892, 8.921, 21.87], [8.94, 3.53, 14.837], [2.306, 7.035, 19.924], [0.918, 1.927, 22.064], [5.053, 7.173, 22.354], [6.067, 3.24, 16.063], [3.597, 5.397, 19.705], [4.679, 1.96, 18.147], [2.292, 3.709, 19.906], [3.446, 9.267, 16.135], [8.994, 8.829, 15.438], [7.483, 3.641, 19.996], [8.39, 0.898, 14.861], [3.097, 1.162, 14.672], [2.543, 6.006, 15.294], [4.37, 2.036, 16.093], [7.185, 9.836, 15.47], [10.034, 3.613, 20.181], [4.951, 5.504, 14.894], [0.062, 1.882, 15.421], [9.445, 9.566, 13.162], [10.004, 1.932, 18.139], [9.013, 5.582, 15.99], [0.352, 7.4, 16.521], [4.598, 9.137, 18.224], [5.04, 9.188, 11.73], [6.108, 7.175, 17.779], [4.831, 3.636, 20.171]]}, "structure_after_r2SCAN": {"cell_angstrom": [10.5, 10.5, 29.0], "elements": "Si Si O O Si O O Si O Si Si Si O O O O Si Si O O O O Si O O O O O Si O Si O O O O O Si O Si O Si O O O O O O O O O Si O Si Si Si Si O Si O O O O O Si Si O O O O O O Si O Hf O Hf O O O O O O O O O Hf O Hf Hf O O O O O O Hf Hf O Hf Hf O O O O O O Hf Hf O Hf Hf Hf O O Hf O Hf O O Hf O Hf O O Hf Hf O Hf O O O O O O Hf O O O O Hf O Hf O O La O O O O O Mg Mg O La La La O La O O O La O", "tags": "0110000100011010001011010101101001010110101110000001011100011110110101012221211111212112122112121111211222211121222122222222121122211122112211111111111111111111111", "positions_angstrom": [[4.136, 7.156, 6.312], [6.371, 8.196, 12.258], [7.685, 2.866, 11.037], [8.192, 3.64, 8.63], [0.783, 10.255, 5.964], [3.46, 0.611, 8.996], [5.888, 6.121, 8.53], [3.964, 8.237, 12.413], [10.328, 5.417, 7.909], [1.398, 2.364, 6.457], [1.23, 7.497, 5.883], [10.55, 8.709, 16.226], [9.681, 7.439, 12.035], [1.045, 3.868, 6.033], [2.656, 2.75, 10.021], [9.166, 0.664, 8.829], [3.33, 0.616, 7.388], [4.938, 7.411, 8.927], [5.167, 7.194, 12.931], [4.761, 0.127, 6.849], [1.023, 0.339, 13.281], [0.972, 10.061, 16.128], [5.347, 4.935, 7.508], [3.103, 0.748, 11.72], [4.253, 4.158, 8.417], [5.839, 0.147, 15.965], [7.31, 9.97, 7.065], [1.407, 6.547, 9.808], [2.733, 6.503, 10.698], [4.71, 5.647, 6.193], [8.696, 3.72, 10.15], [0.608, 2.029, 7.838], [0.932, 1.259, 5.328], [1.024, 0.698, 10.08], [3.703, 7.352, 7.871], [3.256, 5.004, 10.856], [5.804, 9.42, 7.133], [5.129, 3.198, 10.834], [8.796, 6.858, 10.848], [8.168, 1.87, 6.683], [10.45, 1.584, 9.24], [9.794, 10.191, 6.56], [6.525, 4.023, 13.097], [6.344, 1.581, 12.822], [3.268, 9.296, 13.446], [0.265, 6.257, 5.44], [1.03, 7.616, 7.512], [5.348, 8.243, 6.065], [2.071, 10.156, 6.982], [5.714, 8.797, 8.637], [7.937, 3.423, 7.057], [10.089, 2.869, 10.157], [8.584, 0.428, 7.307], [2.588, 1.158, 10.253], [3.888, 3.788, 9.99], [2.548, 4.686, 15.958], [6.418, 3.913, 6.88], [10.377, 4.962, 6.346], [2.784, 7.264, 5.455], [4.128, 7.268, 10.272], [2.472, 5.259, 17.583], [8.819, 5.23, 10.704], [5.173, 0.116, 19.897], [0.256, 6.779, 8.677], [2.653, 0.345, 13.251], [7.248, 7.433, 11.087], [2.973, 2.084, 6.759], [9.442, 7.392, 9.405], [0.846, 8.879, 5.113], [2.596, 7.398, 12.041], [8.918, 4.305, 6.102], [6.32, 2.92, 11.922], [4.065, 0.026, 23.502], [10.685, 7.023, 22.039], [6.551, 1.774, 21.739], [8.968, 5.243, 19.43], [6.548, 5.273, 21.746], [3.737, 3.63, 15.813], [7.835, 0.009, 19.697], [2.34, 1.701, 17.852], [7.905, 4.951, 17.667], [1.11, 3.833, 16.058], [1.299, 8.772, 21.747], [7.356, 6.243, 15.374], [1.297, 5.274, 21.752], [7.433, 2.376, 14.408], [7.638, 1.742, 17.858], [2.772, 1.774, 23.131], [3.781, 1.778, 19.455], [9.313, 3.522, 23.508], [9.274, 1.779, 21.543], [5.173, 5.054, 17.793], [10.448, 5.268, 18.014], [4.027, 1.781, 21.547], [7.682, 9.143, 17.51], [10.684, 3.523, 22.036], [1.219, 0.049, 18.319], [7.971, 7.035, 19.43], [8.963, 1.761, 19.415], [6.362, 0.113, 18.124], [6.549, 8.772, 21.744], [10.392, 0.024, 19.845], [2.329, 8.754, 17.977], [4.025, 8.771, 21.55], [4.063, 3.523, 23.505], [9.271, 5.272, 21.551], [2.771, 5.272, 23.136], [3.781, 8.702, 19.513], [7.277, 8.934, 13.334], [6.49, 3.473, 18.083], [2.77, 8.772, 23.134], [8.886, 8.805, 19.428], [9.313, 0.026, 23.498], [9.312, 7.023, 23.509], [8.02, 8.772, 23.132], [10.46, 7.102, 19.879], [10.688, 0.024, 22.03], [6.872, 3.522, 23.557], [4.022, 5.272, 21.549], [8.022, 1.774, 23.128], [4.062, 7.022, 23.504], [5.437, 0.024, 22.033], [6.874, 0.025, 23.557], [1.622, 3.522, 23.563], [1.193, 6.946, 18.273], [8.02, 5.272, 23.134], [4.959, 7.467, 15.74], [1.16, 3.464, 18.241], [1.624, 0.024, 23.557], [1.622, 7.025, 23.567], [6.872, 7.024, 23.56], [2.646, 0.023, 19.738], [5.13, 7.006, 19.856], [10.251, 8.779, 17.867], [5.434, 3.523, 22.032], [9.274, 8.769, 21.549], [9.141, 3.37, 14.586], [2.67, 6.872, 19.605], [1.3, 1.775, 21.744], [5.434, 7.021, 22.033], [6.357, 3.114, 15.861], [3.959, 5.248, 19.386], [5.03, 1.815, 17.873], [2.657, 3.581, 19.575], [3.776, 9.183, 15.928], [9.357, 8.679, 15.162], [7.861, 3.499, 19.7], [8.62, 0.721, 14.599], [3.195, 1.101, 14.553], [2.788, 5.793, 14.861], [4.62, 1.919, 15.866], [7.488, 9.631, 15.357], [10.41, 3.458, 19.855], [5.236, 5.353, 14.728], [0.298, 1.752, 15.204], [9.553, 9.502, 12.943], [10.364, 1.78, 17.81], [9.321, 5.475, 15.637], [0.756, 7.258, 16.196], [4.979, 9.015, 17.969], [5.141, 9.134, 11.649], [6.449, 7.046, 17.536], [5.199, 3.496, 19.863]]}, "run_times": ["melt and quench of 2 cells with the learned potential PET-MAD, 64 runs (163 atoms): 2,056 to 5,463 s each on 4 vCPUs (AMD EPYC, Intel Xeon).", "r²SCAN relaxation, 126 runs (163 atoms): 130 to 1,142 s each on 16 vCPUs (AMD EPYC, Intel Xeon).", "HSE06 single point, 4 runs (163 atoms): 418 to 1,018 s each on 16 vCPUs (AMD EPYC, Intel Xeon)."]}